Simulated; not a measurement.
{"property": "binding of a point defect to a dislocation", "host": "SiC", "host_structure": "zinc-blende", "dislocation": "perfect screw dislocation", "burgers_vector": "1/2⟨110⟩, 3.08 Å long", "line": "⟨110⟩", "form": "glide set, reconstructed with a double period, which in r²SCAN lies 0.05 eV/Å above the lowest form found", "defect": "Cr in place of Si", "series": ["Substitutes for Si, and its vacancy, at the perfect screw dislocation (glide set) in 3C-SiC, by defect", "Cr in place of Si at the dislocations of 3C-SiC, by dislocation"], "definition": "The defect's energy in the perfect crystal less that at its best place found at the core, each over the same cell without it, so that a positive value means attraction. The defect is defined by the atoms added and removed, and may take any shape. The main value has the Fermi level at the middle of each method's own gap, and on each side the charge that HSE06 makes stable there, among those found. The cores' own bands keep their filling.", "cell": "A periodic cell of 576 atoms, 12.3 Å long along the line, has two straight dislocations of opposite sign. Each lies 15 Å from the nearest other, and the cell was strained to cancel its mean stress, except along the line. They were begun undissociated, and the cell is too small for widely split partials. One dislocation takes the defect.", "method": "Plane-wave PAW DFT in our DFT code, at 0 K, with no vibrations or spin–orbit coupling. Every run has a cutoff of 330 eV (the middle of its fade, and below the program's default for many elements) and Gaussian smearing of 0.01 eV. r²SCAN relaxed the structures, at its own lattice. The values in HSE06 and a dielectric-dependent r²SCAN hybrid (15.3% exact exchange, which is 1/ε∞ in r²SCAN) are single points on those. Each supercell's energy follows our DFT code's search for lower electronic states, magnetic ones included. The reference is a perfect supercell of 576 atoms with the same length along the line. Forces are under 0.02 eV/Å, at the k-point (¼, ¼, ¼). Charged cells have Kumagai and Oba's correction, with r²SCAN's static permittivity (a mean of 9.8), and the two cells are aligned by the potential at the atoms farthest from the cores. A charge counts only where our own test finds its carriers bound to the defect, and not spread through the cell or along a core. A carrier that only a hybrid's own relaxation would trap is missed.", "search": "At the core the learned potential PET-OMat made 62 relaxations, from unlike sites and from random leaps. At each charge of the main search another learned potential relaxed 41 starts. DFT relaxed 29 structures: the lowest of those and some sites picked for their strain or bonding, and at other charges its own lowest and some with a bond opened. The perfect crystal was searched likewise, with 4 in DFT.", "known_errors": "This kind of calculation missed its small check against measurements. In Si, r²SCAN binds neutral O 44% and neutral B 90% more strongly than measured, and neutral Au 53% more weakly, though measurements average over sites. A weaker check of sites, mostly against images of nitride alloys, passed with 9 of 10: in eight cases in GaN, AlN and diamond (four from one experiment) r²SCAN puts the solute on the observed side of the core, as its size alone would, and in GaN it picks the dislocation that gathers more Al, but not the one that gathers more Mg. Binding energies in other hosts, and the charge levels, are unchecked. In 15 repeats, a cell with 1.8 times the atoms changed r²SCAN's binding by 0.025 eV (3%) on average, and by up to 0.08 eV (20%) for a charged dopant in GaAs. In 5, a longer line changed it by 0.016 eV (1%) on average. In 29 random cases, two searches from different seeds, one twice as wide and neither with exchanges of atoms, gave main values within 0.05 eV in 25. For a vacancy and an interstitial in SiC they differed by 0.6 and 0.7 eV (19 and 66%). In 6 cases the energy at some charge differed by over 0.1 eV, so the other charges and the levels are less sure. On 67 bindings in 14 semiconductors, r²SCAN in VASP differed by 0.024 eV (2%) on average, and at most by 0.18 eV (43%), for Cu in InP. That leaves out five in which VASP ended in another spin state, and those in which it gave no value. In 58 tests of r²SCAN, PBEsol and RPBE on small cells, these settings gave forces within 0.5% of those at 600 eV with the default cores.", "charge": {"at_the_core": 0, "in_the_perfect_crystal": 0}, "binding_energy_eV": {"r²SCAN": 0.8, "HSE06": 0.78, "dielectric-dependent r²SCAN hybrid": 0.79}, "agreement": "All find attraction. They span 0.02 eV, or 3% of their mean size.", "by_charge": {"+2": {"r²SCAN at the core": "3 C + 1 Si at 1.71–2.45 Å, 0.0 μB, but not stable while the clean core is neutral, so the core itself may hold these carriers", "r²SCAN in the perfect crystal": "4 C at 1.86 Å, 0.0 μB, and metastable, as freeing carriers to a band gains 0.33 eV"}, "+1": {"r²SCAN at the core": "4 C at 1.93–2.13 Å, 1.0 μB, but not stable while the clean core is neutral, so the core itself may hold these carriers", "r²SCAN in the perfect crystal": "4 C at 1.90 Å, 1.0 μB"}, "0": {"r²SCAN at the core": "4 C at 1.96–2.09 Å, 2.0 μB", "r²SCAN in the perfect crystal": "4 C at 1.95 Å, 2.0 μB", "binding_eV": {"r²SCAN": 0.8, "HSE06": 0.78}}, "−1": {"r²SCAN at the core": "4 C at 2.03–2.09 Å, 3.0 μB", "r²SCAN in the perfect crystal": "not calculated"}, "−2": {"r²SCAN at the core": "3 C + 1 Si at 1.74–2.43 Å, 2.0 μB, but not stable while the clean core is neutral, so the core itself may hold these carriers", "r²SCAN in the perfect crystal": "leaves electrons in a band"}}, "charge_levels": {"about": "Transitions between the charges that count, in eV above the perfect crystal's valence edge, so with no shallow, hydrogen-like ones. HSE06 has only the charges that r²SCAN makes stable, or nearly so, in or near its gap, at the core or in the crystal. The core's are given only within the window in which the clean core stays neutral, as judged by the clean array's bands and by opening a bond to trap two carriers.", "r²SCAN": {"crystal's_gap": 1.72, "in_the_perfect_crystal": {"+1/0": 0.07}, "window": [0.28, 1.72], "at_the_core": {"0/−1": 1.32}, "binding_eV_with_the_Fermi_level_at_the_window's_ends": [0.8, 1.2]}, "HSE06": {"crystal's_gap": 2.23, "in_the_perfect_crystal": {"+1/0": 0.12}, "window": [0.49, 2.23], "at_the_core": {"0/−1": 1.44}, "binding_eV_with_the_Fermi_level_at_the_window's_ends": [0.78, 1.57]}}, "by_place": {"about": "r²SCAN's binding at each unlike place that it relaxed, with the charge 0 there and in the perfect crystal.", "columns": ["x from the core's middle (Å)", "y", "the clean site's volume (% over the crystal's)", "nearest atoms", "binding (eV)"], "rows": [[2.0, 0.4, 9.0, "4 C at 1.96–2.09 Å", 0.8], [0.3, -2.0, 9.2, "4 C at 1.97–2.09 Å", 0.77], [1.0, 2.9, 2.7, "4 C at 1.87–2.10 Å", 0.67], [-0.7, 0.6, 17.9, "3 C at 1.86–1.98 Å", 0.29], [-0.8, 0.5, 18.1, "3 C at 1.86–1.97 Å", 0.27], [-3.4, 0.5, -2.3, "4 C at 1.92–2.00 Å", 0.25], [7.5, -7.1, 0.3, "4 C at 1.95–1.96 Å", 0.03, "between the dislocations"]]}, "structures_in_r²SCAN": {"about": "Of the main states. Atoms are given in Å from the guest, with z along the line, and at the core y normal to {111}. The crystal's nearest neighbours are 1.89 Å apart. A Löwdin charge depends on its basis, and suits only a comparison of the two places.", "clean_core": {"period_ang": 6.16, "in_6.16_ang_of_line": {"rings_of_3_4_5_or_7_atoms": {"5": 4, "7": 8}, "atoms_without_their_four_usual_neighbours": {"C bonded to 1 C and 3 Si": 2, "Si bonded to 3 C and 1 Si": 2}}, "shortest_and_longest_bonds_ang": {"Si–C": [1.82, 2.04], "C–C": [1.68, 1.68], "Si–Si": [2.52, 2.52]}, "least_and_greatest_bond_angle_deg": [89, 128]}, "at_the_core": {"ang_from_the_core's_middle": 2.1, "clean_site's_Voronoi_volume_percent_over_the_crystal's": 9.0, "clean_site's_neighbours": {"C": 4}, "electron's_potential_energy_at_the_clean_site_over_the_far_atoms'_eV": -0.34, "nearest_atoms": "4 C at 1.96–2.09 Å", "ang_off_its_site": 0.12, "host_atoms_that_moved_over_0.3_bonds": 0, "Lowdin_charge_e": 1.1, "moment_added_to_the_cell_muB": 2.0, "guest's_Hirshfeld_moment_muB": 2.12, "atoms": ["Cr 0.00 0.00 0.00", "C 0.95 -0.65 1.59", "C -0.03 1.91 0.58", "C 1.09 -0.73 -1.56", "C -1.60 -0.80 -1.08", "Si -2.80 0.13 -0.01", "Si -0.97 2.51 -0.88", "Si 0.12 -0.05 -2.95", "Si 1.02 -2.52 1.27", "Si 1.76 2.50 0.43", "Si 2.77 -0.02 -1.43", "C -0.01 1.84 -2.54", "Si -1.64 -2.60 -0.64", "Si 2.74 0.00 1.63", "C -1.56 -0.78 -2.69", "Si 0.14 -0.01 3.22", "Si 1.06 -2.59 -1.80", "C -0.77 -3.09 1.05"]}, "in_the_perfect_crystal": {"nearest_atoms": "4 C at 1.95 Å", "ang_off_its_site": 0.0, "host_atoms_that_moved_over_0.3_bonds": 0, "Lowdin_charge_e": 1.1, "moment_added_to_the_cell_muB": 2.0, "guest's_Hirshfeld_moment_muB": 1.93, "relaxation_volume_from_the_cell's_pressure_ang3": 2.9, "atoms": ["Cr 0.00 0.00 0.00", "C 0.92 -0.65 -1.59", "C 0.92 -0.65 1.59", "C -1.84 -0.65 0.00", "C 0.00 1.95 0.00", "Si 0.00 0.00 3.09", "Si 0.00 0.00 -3.09", "Si -2.68 0.00 -1.55", "Si -1.78 -2.53 0.00", "Si -2.68 0.00 1.55", "Si -0.89 2.52 -1.55", "Si -0.89 2.52 1.55", "Si 0.89 -2.53 1.54", "Si 0.89 -2.53 -1.54", "Si 1.79 2.52 0.00", "Si 2.68 0.00 1.54", "Si 2.68 0.00 -1.54"]}}, "run_times": ["r²SCAN relaxation of the host alone in the dipole's cell, with a search for lower electronic states, in our DFT code (576 atoms): 334 s on 16 vCPUs (AMD EPYC).", "a search of a defect's sites and shapes, with the learned potential PET-OMat, 2 runs (576 atoms): 179 to 199 s each on 16 vCPUs (AMD EPYC).", "r²SCAN relaxation of the defect in the dipole's cell, with a search for lower electronic states, in our DFT code, 29 runs (576 atoms): 29 to 99 s each on one H100.", "relaxations with a learned potential, and not DFT, 9 runs (576 atoms): 4 to 15 s each on one shared H100.", "r²SCAN relaxation of the host after the guest has left, in the dipole's cell, with a search for lower electronic states, in our DFT code, 2 runs (576 atoms): 20 to 21 s each on one H100.", "HSE06 single point of the defect in the dipole's cell, with a search for lower electronic states, in our DFT code, 5 runs (576 atoms): 59 to 163 s each on one H100.", "HSE06 single point of the host alone in the dipole's cell, with a search for lower electronic states, in our DFT code (576 atoms): 31 s on one H100.", "r²SCAN relaxation of carriers that the clean core traps, in the dipole's cell, with a search for lower electronic states, in our DFT code, 4 runs (576 atoms): 308 to 1,838 s each on 16 vCPUs (AMD EPYC).", "HSE06 single point of carriers that the clean core traps, in the dipole's cell, with a search for lower electronic states, in our DFT code (576 atoms): 28 s on one H200.", "HSE06 single point of carriers that the clean core traps, in the dipole's cell, with a search for lower electronic states, in our DFT code (576 atoms): 31 s on one H100.", "dielectric-dependent r²SCAN hybrid single point of the defect in the dipole's cell, with a search for lower electronic states, in our DFT code (576 atoms): 78 s on one H100.", "dielectric-dependent r²SCAN hybrid single point of the host alone in the dipole's cell, with a search for lower electronic states, in our DFT code (576 atoms): 40 s on one H200.", "r²SCAN relaxation of the host alone in the perfect supercell, with a search for lower electronic states, in our DFT code (576 atoms): 245 s on 16 vCPUs (AMD EPYC).", "r²SCAN relaxation of the defect in the perfect supercell, with a search for lower electronic states, in our DFT code, 4 runs (576 atoms): 28 to 46 s each on one H100.", "HSE06 single point of the defect in the perfect supercell, with a search for lower electronic states, in our DFT code, 3 runs (576 atoms): 37 to 75 s each on one H100.", "HSE06 single point of the host alone in the perfect supercell, with a search for lower electronic states, in our DFT code (576 atoms): 29 s on one H200.", "dielectric-dependent r²SCAN hybrid single point of the defect in the perfect supercell, with a search for lower electronic states, in our DFT code (576 atoms): 49 s on one H100.", "dielectric-dependent r²SCAN hybrid single point of the host alone in the perfect supercell, with a search for lower electronic states, in our DFT code (576 atoms): 36 s on one H200."]}